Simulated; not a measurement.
{"reaction": "[Sn(SO₄)(OH)₂(H₂O)₃] + HSO₄⁻ + H⁺ ⇌ [Sn(HSO₄)(SO₄)(OH)(H₂O)₃] + H₂O", "what": "Exchange of hydroxide, oxide or water for HSO₄⁻, and a proton, to give Sn(IV) with 2 × sulfate, at a net charge of 0", "ligand": {"name": "sulfate", "as_a_neutral_molecule": "H₂SO₄", "SMILES_without_its_movable_protons,_and_with_its_donors_numbered": "[O-:1]S([O-:2])(=[O:3])=[O:4]"}, "about": "An equilibrium in water at 25 °C and infinite dilution, of the sort that decides what wet etches, cleans and polishes dissolve and keep in solution. A complex here has one central atom, and is given in its lowest form found, with whatever number of bound waters that has. Ions and ligands are crossed to fill series, so many of these species would really precipitate, polymerise or react further, or form too slowly to be seen, and none of that is considered.", "series": ["Exchange of hydroxide, oxide or water for HSO₄⁻, and a proton, to give M(IV) with 2 × sulfate, at a net charge of 0", "Exchange of hydroxide, oxide or water for L, with a charge of −1, and a proton, to give Sn(IV) with 2 × L, at a net charge of 0", "Exchange of hydroxide, oxide or water for HSO₄⁻, and a proton, to give Sn(IV) with n × sulfate, at a net charge of 0", "Exchange of hydroxide, oxide or water for HSO₄⁻, and a proton, to give Sn(IV) with 2 × sulfate, at a net charge of q"], "method": {"solvent": "There are two models of the water, both inside a continuum. The fuller one gives each solute 12 explicit outer waters, beyond any that are bound to its centre. The other has no outer waters. The continuum has no hydrogen bonds, and hydrates small or highly charged ions too weakly, so without outer waters a reaction that neutralises charge is often too favourable by many powers of ten.", "structures": "The learned potential OrbMol-v2, with a cheap continuum and corrections from DFT, searched the number of bound waters, the donors, the protons' places, the shape and the conformation. The lowest forms were then relaxed in B3LYP-D4 by PySCF, in C-PCM water with SMD's radii, with def2-SVP on H to F, def2-TZVP on heavier atoms (less the main groups' f functions), and diffuse functions on N, chalcogens and halogens. They were ranked by their free energy in ωB97M-V, the main method, less 8 kJ/mol for each bound water, which is our estimate of its gain from outer waters. The lowest was given outer waters, as were any close second and any likely form with one or two more bound waters, which may last only among outer ones. The lowest of those was then taken, by that method and the potential's vibrations, or by DFT's own where those were in doubt. It's used in every method. The model with no outer waters uses the form from which that cluster was begun, which needn't be its own lowest. Except under its clusters, a species is described below as it is with no outer waters.", "outer_waters": "The learned potential searched about 250 arrangements of the outer waters on that form, and B3LYP-D4 relaxed the whole of the likeliest cluster in which the solute keeps its protons and ligands. Its vibrations are from one-sided differences of DFT's forces, less the potential's estimate of their anharmonic error. A solute X has the chemical potential of X(H₂O)₁₂, less that of (H₂O)₁₂ at a twelfth of the liquid's concentration. One minimum so stands for the liquid's many arrangements. Bound waters may come off as it relaxes, which leaves more than 12 outer ones, and those further ones are subtracted at water's own chemical potential. The solute's conformation isn't searched again among the waters, so it may keep an inner hydrogen bond that they would really open. A free ligand, or an ion with only water's ligands, usually has the mean of two or three independent searches. Any CCSD(T) value with outer waters is ωB97M-V's, plus what CCSD(T) changes in the reaction without them, in which each proton is for this counted as H₃O⁺ less H₂O. There is none if a species has another form among the waters.", "free_energies": "All methods share the terms for nuclear motion: a rigid rotor with B3LYP-D4's unscaled harmonic vibrations, from differences of its forces, with Grimme's free-rotor entropy for modes under about 100 cm⁻¹. Small imaginary wavenumbers, which waters' nearly free turns often give, count as real. The terms include the spin's multiplicity and the symmetry number, which for a complex and its clusters is that of its donors on the nearest ideal polyhedron, halved if it's chiral and its ligand isn't. A linear complex has the whole molecule's, if that is larger. Other forms, conformers and orbital degeneracy aren't counted. Solutes are at 1 mol/L, and water is the pure liquid.", "energies": "Final energies are single points by PySCF, in the def2-TZVPD basis with density fitting, in SMD's continuum of water at 25 °C, with SMD18's radii for Br and I and at least 2 Å for each metal. Elements past Kr have def2's scalar-relativistic core potentials, and there is no other relativity, no spin–orbit coupling and no counterpoise correction. The second continuum is C-PCM, with 1.2 times the van der Waals radii (1.32 Å for H, and at least 2.4 Å for metals) and no surface tensions. The values in a vacuum are on the same structures. There most ions with two or more negative charges don't bind their last electrons, which only the basis holds in.", "water": "With outer waters, a water molecule's chemical potential is the step from (H₂O)₁₂ to (H₂O)₁₃, by the means of about 16 searches of each. Without them, it's that of one molecule in the continuum, at 55.34 mol/L.", "protons": "With outer waters, the proton's chemical potential is calculated, as the step from (H₂O)₁₂ to H⁺(H₂O)₁₂. Without them it isn't calculated: its hydration free energy is −1112.5 kJ/mol, which Tissandier and colleagues derived from measurements (as given by Kelly, Cramer and Truhlar, J. Phys. Chem. B 111, 408).", "properties": "Charges, spins and Wiberg's bond orders are of ωB97M-V's orbitals in SMD, in intrinsic atomic orbitals that are built on the free atoms' Hartree–Fock orbitals. The frontier levels are that calculation's too, where the lowest empty one is often a diffuse state, and the dipole is about the centre of mass.", "tests": "Of 464 species that were searched again with twice the starts, 13 came out over 14 kJ/mol lower with outer waters, which is 2.5 powers of ten in a constant, and 13 as much higher. The largest fall was 25 kJ/mol. Of 925 searches of outer waters on ions that had several, 1 ended over 25 kJ/mol above their middle one, or the lower of two. Such a stray is left out, but wouldn't be noticed in a complex with a ligand, which nearly always has only one. In 189 reactions with no outer waters, ωB97M-V/def2-QZVPPD was 2.9 kJ/mol from the main method on average (4.2% of their free energies' mean size). In 189 reactions with no outer waters, ωB97M-V by Psi4 was 0.9 kJ/mol from the main method on average (1.3% of their free energies' mean size).", "runs": "The runs below include those on rival forms, whose warnings needn't apply to the forms that are used."}, "results": [{"model": "with 12 outer waters", "equation": "[Sn(SO₄)(OH)₂(H₂O)₃] + HSO₄⁻ + H⁺ ⇌ [Sn(HSO₄)(SO₄)(OH)(H₂O)₃] + H₂O", "known_error": "We found too few measured constants of this sort to check it. As a rough guide, this is the check of our binding constants. Against 553 binding constants that were measured, or follow from measured constants, ωB97M-V's values with 12 outer waters were 2.5 powers of ten off on average (50% of their mean size), with a mean error of +1.8.", "scatter": "Independent searches of one solute's outer waters scatter by about 6 kJ/mol, which here is a standard deviation of about 1.5 in the value.", "log₁₀ K of exchange": {"ωB97M-V": -2.9, "PBE0-D3(BJ)": -3.5, "r²SCAN-D4": -4.6}, "agreement": "The 3 methods agree in sign, and span 1.7, or 59% of ωB97M-V's value. They share the structures and the model of the water, whose errors aren't in that spread."}, {"model": "with no outer waters", "equation": "[Sn(SO₄)(OH)₂(H₂O)₃] + HSO₄⁻ + H⁺ ⇌ [Sn(HSO₄)(SO₄)(OH)(H₂O)₃] + H₂O", "known_error": "We found too few measured constants of this sort to check it. As a rough guide, this is the check of our binding constants. Against 553 binding constants that were measured, or follow from measured constants, ωB97M-V's values with no outer waters were 9.3 powers of ten off on average (185% of their mean size), with a mean error of +9.3.", "log₁₀ K of exchange": {"ωB97M-V": -4.8, "PBE0-D3(BJ)": -1.6, "r²SCAN-D4": -3.1, "LC-ωPBE-D3(BJ)": -1.5}, "agreement": "The 4 methods agree in sign, and span 3.3, or 69% of ωB97M-V's value. They share the structures and the model of the water, whose errors aren't in that spread.", "in_another_continuum": {"ωB97M-V in C-PCM": -4.6}}], "free_energy's_parts_kJ_per_mol": {"ωB97M-V energy in a vacuum": -1352.7, "ωB97M-V SMD solvation": 196.3, "the protons' cited hydration": 1112.5, "B3LYP-D4 nuclear motion, with spin and symmetry": 71.4, "total with no outer waters": 27.5, "ωB97M-V change to the model with outer waters": -10.7, "total with 12 outer waters": 16.8}, "species": [{"species": "[Sn(SO₄)(OH)₂(H₂O)₃]", "spin": "singlet", "coordination_number": 6, "shape": "octahedral", "opposite_each_other": ["H₂O and H₂O", "H₂O and OH", "OH and sulfuryl O of SO₄"], "bonds_to_the_centre": [{"donor": "sulfuryl O of SO₄", "B3LYP-D4_lengths_Å": [2.079], "ωB97M-V_bond_orders": [0.48]}, {"donor": "OH", "B3LYP-D4_lengths_Å": [1.994, 1.995], "ωB97M-V_bond_orders": [0.67, 0.66]}, {"donor": "H₂O", "B3LYP-D4_lengths_Å": [2.179, 2.182, 2.203], "ωB97M-V_bond_orders": [0.36, 0.36, 0.33]}], "ωB97M-V_charges_e": {"Sn": 2.0, "SO₄": -1.44, "OH, on average": -0.53, "H₂O, on average": 0.17}, "most_positive_proton": {"on": "O", "ωB97M-V_charge_e": 0.454, "B3LYP-D4_bond_length_Å": 0.975}, "ωB97M-V_levels_eV": {"highest filled": -10.422, "lowest empty": 0.028}, "ωB97M-V_dipole_D": 19.34, "ωB97M-V_SMD_solvation_energy_kJ_per_mol": -260.4, "B3LYP-D4_zero_point_energy_kJ_per_mol": 312.8, "symmetry_number": 1, "searched": {"relaxations by the learned potential": 660, "constitutions ranked by DFT": 38, "forms that DFT began to relax": 10}, "other_forms": [{"form": "[Sn(SO₄)(OH)₂(H₂O)₂]", "spin": "singlet", "shape": "octahedral", "donors": {"sulfuryl O of SO₄": 2, "H₂O": 2, "OH": 2}, "free_energy_above_it_with_no_outer_waters_kJ_per_mol": {"ωB97M-V": 10.9, "PBE0-D3(BJ)": 15.9, "r²SCAN-D4": 18.6, "LC-ωPBE-D3(BJ)": 11.4}}], "its_clusters_with_outer_waters": [{"hydrogen_bonds_given_to_the_outer_waters": 4, "hydrogen_bonds_taken_from_them": 6, "ωB97M-V_charge_on_them_e": 0.14, "B3LYP-D4_bonds_to_the_centre_Å": {"sulfuryl O of SO₄": [2.082], "OH": [2.017, 2.024], "H₂O": [2.136, 2.142, 2.143]}, "ωB97M-V_chemical_potential_less_that_with_no_outer_waters_kJ_per_mol": -37.2}]}, {"species": "HSO₄⁻", "spin": "singlet", "the_ligands'_movable_protons_are_on": {"sulfuryl O": 1}, "most_positive_proton": {"on": "O", "ωB97M-V_charge_e": 0.426, "B3LYP-D4_bond_length_Å": 0.975}, "ωB97M-V_most_negative_donor's_charge_e": -1.05, "ωB97M-V_levels_eV": {"highest filled": -10.128, "lowest empty": 0.955}, "ωB97M-V_dipole_D": 4.09, "ωB97M-V_SMD_solvation_energy_kJ_per_mol": -285.1, "B3LYP-D4_zero_point_energy_kJ_per_mol": 70.0, "symmetry_number": 1, "searched": {"relaxations by the learned potential": 176, "constitutions ranked by DFT": 1, "forms that DFT began to relax": 2}, "its_clusters_with_outer_waters": [{"hydrogen_bonds_given_to_the_outer_waters": 1, "hydrogen_bonds_taken_from_them": 7, "ωB97M-V_charge_on_them_e": -0.15, "ωB97M-V_chemical_potential_less_that_with_no_outer_waters_kJ_per_mol": 0.4}, {"hydrogen_bonds_given_to_the_outer_waters": 1, "hydrogen_bonds_taken_from_them": 5, "ωB97M-V_charge_on_them_e": -0.09, "ωB97M-V_chemical_potential_less_that_with_no_outer_waters_kJ_per_mol": -2.5}, {"hydrogen_bonds_given_to_the_outer_waters": 1, "hydrogen_bonds_taken_from_them": 6, "ωB97M-V_charge_on_them_e": -0.1, "ωB97M-V_chemical_potential_less_that_with_no_outer_waters_kJ_per_mol": -0.9}]}, {"species": "[Sn(HSO₄)(SO₄)(OH)(H₂O)₃]", "spin": "singlet", "coordination_number": 6, "shape": "octahedral", "opposite_each_other": ["H₂O and H₂O", "H₂O and sulfuryl O of SO₄", "OH and sulfuryl O of HSO₄"], "bonds_to_the_centre": [{"donor": "sulfuryl O of SO₄", "B3LYP-D4_lengths_Å": [2.051], "ωB97M-V_bond_orders": [0.51]}, {"donor": "sulfuryl O of HSO₄", "B3LYP-D4_lengths_Å": [2.098], "ωB97M-V_bond_orders": [0.44]}, {"donor": "OH", "B3LYP-D4_lengths_Å": [1.972], "ωB97M-V_bond_orders": [0.71]}, {"donor": "H₂O", "B3LYP-D4_lengths_Å": [2.137, 2.138, 2.166], "ωB97M-V_bond_orders": [0.4, 0.4, 0.36]}], "ωB97M-V_charges_e": {"Sn": 2.02, "SO₄": -1.37, "HSO₄": -0.75, "H₂O, on average": 0.2, "OH": -0.5}, "the_ligands'_movable_protons_are_on": {"sulfuryl O": 1}, "most_positive_proton": {"on": "O", "ωB97M-V_charge_e": 0.461, "B3LYP-D4_bond_length_Å": 0.976}, "ωB97M-V_levels_eV": {"highest filled": -10.632, "lowest empty": -0.205}, "ωB97M-V_dipole_D": 24.13, "ωB97M-V_SMD_solvation_energy_kJ_per_mol": -318.3, "B3LYP-D4_zero_point_energy_kJ_per_mol": 353.6, "symmetry_number": 1, "searched": {"relaxations by the learned potential": 308, "constitutions ranked by DFT": 32, "forms that DFT began to relax": 9}, "other_forms": [{"form": "[Sn(SO₄)₂(H₂O)₄]", "spin": "singlet", "shape": "octahedral", "donors": {"sulfuryl O of SO₄": 2, "H₂O": 4}, "free_energy_above_it_with_no_outer_waters_kJ_per_mol": {"ωB97M-V": 8.2, "PBE0-D3(BJ)": 5.5, "r²SCAN-D4": 4.3, "LC-ωPBE-D3(BJ)": 7.5}}, {"form": "[Sn(HSO₄)₂(OH)₂(H₂O)₂]", "spin": "singlet", "shape": "octahedral", "donors": {"sulfuryl O of HSO₄": 2, "H₂O": 2, "OH": 2}, "the_ligands'_movable_protons_are_on": {"sulfuryl O": 2}, "free_energy_above_it_with_no_outer_waters_kJ_per_mol": {"ωB97M-V": 8.7, "PBE0-D3(BJ)": 9.4, "r²SCAN-D4": 6.3, "LC-ωPBE-D3(BJ)": 11.7}}], "B3LYP-D4_harmonic_wavenumbers_cm⁻¹": "30 58 68 76 103 111 132 137 153 160 164 167 177 192 201 212 233 241 282 356 372 386 389 405 423 446 458 469 494 546 559 571 598 606 618 636 718 734 740 857 885 915 932 938 943 972 1010 1089 1121 1208 1269 1381 1573 1585 1591 2485 2996 3285 3684 3723 3727 3761 3764", "B3LYP-D4_atoms_Å": "Sn 0.000 0.000 0.000; O -0.785 -1.764 0.692; S -2.229 -2.171 1.120; O -2.369 -3.576 0.808; O -3.157 -1.300 0.374; O -2.322 -1.921 2.575; O -0.886 1.059 1.579; S -0.762 1.051 3.099; O -2.066 0.375 3.591; O 0.376 0.228 3.478; O -0.785 2.393 3.601; O 0.714 1.994 -0.455; O 1.691 -0.353 1.258; O 1.041 -0.695 -1.524; O -1.819 0.376 -1.059; H -2.194 -0.573 3.185; H 0.935 2.174 -1.388; H 0.196 2.752 -0.123; H 2.505 0.144 1.051; H 1.464 -0.187 2.213; H 0.488 -0.774 -2.319; H -2.532 -0.190 -0.617; H -2.134 1.299 -1.072", "forms_compared_with_outer_waters": {"about": "Each is from its own search, and as DFT left it. Their free energies are by ωB97M-V and the learned potential's vibrations, and are unsure by about 10 kJ/mol. ", "forms": [{"form": "[Sn(HSO₄)(SO₄)(OH)(H₂O)₃]", "spin": "singlet", "shape": "octahedral", "donors": {"sulfuryl O of SO₄": 1, "sulfuryl O of HSO₄": 1, "H₂O": 3, "OH": 1}, "the_ligands'_movable_protons_are_on": {"sulfuryl O": 1}, "free_energy_kJ_per_mol": 0}, {"form": "[Sn(SO₄)₂(H₂O)₄]", "spin": "singlet", "shape": "octahedral", "donors": {"sulfuryl O of SO₄": 2, "H₂O": 4}, "free_energy_kJ_per_mol": 30}]}, "its_clusters_with_outer_waters": [{"hydrogen_bonds_given_to_the_outer_waters": 5, "hydrogen_bonds_taken_from_them": 6, "ωB97M-V_charge_on_them_e": 0.34, "B3LYP-D4_bonds_to_the_centre_Å": {"sulfuryl O of SO₄": [2.067], "sulfuryl O of HSO₄": [2.128], "OH": [1.998], "H₂O": [2.098, 2.098, 2.105]}, "ωB97M-V_chemical_potential_less_that_with_no_outer_waters_kJ_per_mol": -50.9}], "the_first_cluster's_B3LYP-D4_atoms_Å": "Sn 0.000 0.000 0.000; O 0.098 -2.036 0.344; S -0.920 -3.031 0.950; O -0.818 -4.249 0.158; O -2.253 -2.410 0.884; O -0.510 -3.257 2.352; O -0.506 0.192 2.057; S 0.182 -0.023 3.381; O -0.465 -1.304 3.976; O 1.602 -0.277 3.154; O -0.122 1.039 4.296; O -0.366 2.065 0.029; O 2.021 0.233 0.540; O 0.653 -0.144 -1.883; O -2.064 -0.098 -0.367; H -0.470 -2.104 3.320; H -0.526 2.496 -0.873; H 0.238 2.650 0.628; H 2.478 1.095 0.176; H 2.166 0.156 1.512; H -0.021 -0.500 -2.513; H -2.423 -0.986 -0.124; H -2.354 0.211 -1.321; O 2.273 -2.368 -2.168; H 1.801 -1.508 -2.060; H 2.819 -2.260 -2.960; O -2.582 0.734 -2.687; H -2.120 0.025 -3.190; H -1.986 1.516 -2.721; O 3.082 2.303 -0.465; H 2.736 3.085 -0.005; H 2.671 2.330 -1.367; O -0.802 2.918 -2.390; H -1.045 3.842 -2.558; H 0.109 2.793 -2.754; O -3.622 -0.333 2.580; H -3.086 -0.991 2.104; H -3.260 0.532 2.300; O 1.743 2.091 -2.827; H 2.217 1.972 -3.664; H 1.391 1.195 -2.568; O -1.094 4.075 3.232; H -1.431 4.979 3.136; H -1.763 3.502 2.787; O 0.996 3.513 1.619; H 0.288 3.781 2.266; H 1.625 2.980 2.132; O -2.716 2.320 1.810; H -3.467 2.755 1.377; H -2.054 2.195 1.101; O -0.148 -3.693 -2.586; H 0.759 -3.328 -2.455; H -0.447 -3.926 -1.684; O -1.081 -1.370 -3.655; H -0.856 -2.262 -3.276; H -0.731 -1.377 -4.558; O 2.893 -2.782 2.471; H 3.822 -2.631 2.700; H 2.446 -1.949 2.709"}], "run_times": ["a search by a learned potential (OrbMol-v2, with a cheap continuum), with single points by B3LYP-D4 in C-PCM water in PySCF (19 atoms): 226 s on 16 vCPUs (AMD EPYC).", "relaxation of the likeliest forms by B3LYP-D4 in C-PCM water, in PySCF, 2 runs (19 atoms): 162 to 707 s each on 8 vCPUs (AMD EPYC).", "a search by a learned potential (OrbMol-v2, with a cheap continuum), with single points and forces by B3LYP-D4 in C-PCM water in PySCF, 3 runs (19 to 23 atoms): 193 to 752 s each on 16 vCPUs (AMD EPYC, Intel Xeon).", "a search by a learned potential (OrbMol-v2, with a cheap continuum), with single points by B3LYP-D4 in C-PCM water in PySCF, 2 runs (3 to 6 atoms): 18 to 49 s each on 8 vCPUs (AMD EPYC).", "relaxation of the likeliest forms by B3LYP-D4 in C-PCM water, in PySCF, 2 runs (3 to 6 atoms): 17 to 54 s each on 4 vCPUs (AMD EPYC).", "vibrations by B3LYP-D4 in C-PCM water, in PySCF, 2 runs (3 to 6 atoms): 5 to 44 s each on 4 vCPUs (AMD EPYC).", "def2-TZVPD single points in PySCF, in four functionals in SMD water, and in ωB97M-V also in C-PCM and a vacuum, 7 runs (3 to 19 atoms): 11 to 736 s each on 4 vCPUs (AMD EPYC, Intel Xeon).", "vibrations by B3LYP-D4 in C-PCM water, in PySCF, 5 runs (16 to 23 atoms): 301 to 1,330 s each on 16 vCPUs (AMD EPYC, Intel Xeon).", "a search of outer waters by a learned potential (OrbMol-v2, with a cheap continuum), 6 runs (42 to 59 atoms): 442 to 1,413 s each on 32 vCPUs (AMD EPYC, Intel Xeon).", "relaxation with outer waters by B3LYP-D4 in C-PCM water, in PySCF, 4 runs (42 to 55 atoms): 547 to 1,464 s each on 16 vCPUs (AMD EPYC).", "vibrations with outer waters by B3LYP-D4 in C-PCM water, in PySCF, 10 runs (42 to 59 atoms): 1,261 to 4,006 s each on 32 vCPUs (AMD EPYC, Intel Xeon).", "def2-TZVPD single points in PySCF, in three functionals in SMD water, 3 runs (55 to 59 atoms): 1,098 to 1,250 s each on 32 vCPUs (AMD EPYC, Intel Xeon).", "def2-TZVPD single points in PySCF, in three functionals in SMD water, 3 runs (42 atoms): 428 to 828 s each on 16 vCPUs (AMD EPYC).", "relaxation of the likeliest forms by B3LYP-D4 in C-PCM water, in PySCF (23 atoms): 1,350 s on 16 vCPUs (AMD EPYC).", "def2-TZVPD single points in PySCF, in four functionals in SMD water, and in ωB97M-V also in C-PCM and a vacuum, 4 runs (23 atoms): 708 to 809 s each on 8 vCPUs (AMD EPYC, Intel Xeon).", "relaxation with outer waters by B3LYP-D4 in C-PCM water, in PySCF, 2 runs (59 atoms): 1,149 to 2,199 s each on 32 vCPUs (AMD EPYC)."]}